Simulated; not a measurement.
{"formula": "AgBF4", "space_group": "Pnma", "property": "refractive index and optical absorption", "method": {"name": "r²SCAN by independent particles, moved to HSE06's gap, without excitons, local fields, phonons or spin–orbit coupling", "program": "dft", "known_error": "In our tests on 54 crystals with direct gaps over 1.2 eV, it missed the refractive index measured below the gap by 3% on average, while Abbe numbers were about a quarter too high, and absorption near the edge was often only half the measured."}, "notes": ["The onsets rest on HSE06's gap, which is too narrow in such halides, and leave out excitons, which lower a real edge and so take back part of that error. In our tests on five, that gap lay from 1.5 eV under the measured edge of absorption to 0.3 above it.", "The remaining notes are on the crystal's structure and ground state.", "r²SCAN puts Cu's and Ag's filled d levels too high, so such a compound's gap is typically 1 to 2 eV too narrow, and can close."], "caution": "Some of these results are doubtful; see the notes after them.", "structure": {"cell": {"a": 8.016, "b": 5.25, "c": 6.709}, "sites": [["Ag", "4c", 0.1792, 0.25, 0.1675], ["B", "4c", 0.0665, 0.25, 0.6847], ["F", "4c", 0.2008, 0.25, 0.5523], ["F", "4c", 0.4153, 0.25, 0.9164], ["F", "8d", 0.0767, 0.0321, 0.8076]], "relaxed_in": "r²SCAN", "starting_structure": "a measured one from the Crystallography Open Database"}, "values": {"refractive_index_at_long_wavelengths": 1.48, "electronic_permittivity": 2.2, "refractive_index_at_589_nm": 1.49, "birefringence_at_long_wavelengths": 0.002, "birefringence_at_589_nm": 0.002, "abbe_number": 100, "onset_of_direct_absorption_at_1_per_μm_eV": 6.44, "onset_above_band_gap_eV": 1.09, "onset_of_direct_absorption_at_10_per_μm_eV": 9.02, "direct_absorption_at_589_nm_per_μm": 0, "efficiency_of_an_ideal_solar_cell_0.5_μm_thick_by_direct_absorption_percent": 0.0}, "ground_state": {"method": "r²SCAN", "program": "dft", "energy_above_hull_meV_per_atom": 0, "magnetic_order": "none"}, "notes_on_the_results": {"notes": ["Every transition is moved up by 1.66 eV, which makes the least direct gap 5.36 eV, as in HSE06. That is also its band gap.", "The transition across r²SCAN's least direct gap, at Γ, is forbidden or nearly so: its Kane energy 2|p|²/m is under 0.01 eV. No transition at that point up to 3.0 eV higher has a mean Kane energy of 1 eV.", "Direct absorption that is under 1 per μm, but can still matter in a thick piece, begins at the least direct gap of 5.36 eV.", "Some polarisation reaches 1 per μm at 6.39 eV, and at 6.56 eV all of them do, a spread of 0.17 eV. By axis, it is first reached at 6.39 eV along a, 6.39 eV along b and 6.56 eV along c.", "Up to 12 eV, the mean ε₂, smoothed, has a peak of 1.8 at 11.7 eV.", "Spin–orbit coupling, which is left out, narrows the least direct gap by 0.13 eV, and may move the onsets by as much."]}, "run_times": {"this_property": ["HSE06 single point (24 atoms, 24 k-points): 40 s on 16 vCPUs (AMD EPYC).", "r²SCAN single point with independent-particle optics, 2 runs (24 atoms, 72 k-points): 19 s (1 k-point for the optics, 39 empty bands) and 3.4 min (65 empty bands) on 4 vCPUs (AMD EPYC).", "Together these used 25 vCPU-minutes."]}}